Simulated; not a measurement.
{"formula": "Lu2CCl2", "space_group": "R-3m", "property": "large polarons", "method": {"name": "r²SCAN+rVV10, by Fröhlich's model and Feynman's solution of it, from the band masses, the Born charges and the vibrations at Γ, with the response to a field in r²SCAN", "program": "dft", "known_error": "In our tests on six simple semiconductors and halides, the electrons' coupling lay within 20% of the value that follows from measurements in five (listed by Devreese, arXiv:cond-mat/0004497) and was half of it in CuCl (whose measured phonon we took from memory), and holes, edges of d or f bands and compounds of Pb, Bi or Po weren't tested."}, "notes": ["Masses are in electron masses, at the polar phonons' energy from each band edge, and α is the Fröhlich coupling. The model leaves out short-range forces, which can trap a carrier whatever its α.", "Here k is in the reciprocal vectors of the cell that is given.", "The remaining notes are on the crystal's structure and ground state.", "The gap in r²SCAN+rVV10 is typically 20 to 30% too narrow, by our tests."], "caution": "Some of these results are doubtful; see the notes after them.", "values": {"electron_frohlich_coupling": 1.59, "electron_polaron_binding_meV": 78, "electron_polaron_mass_m_e": 0.81, "hole_frohlich_coupling": 2.58, "hole_polaron_binding_meV": 129, "hole_polaron_mass_m_e": 4.8, "mean_longitudinal_polar_phonon_meV": 49}, "structure": {"cell": {"a": 3.577, "c": 27.098}, "sites": [["Lu", "6c", 0, 0, 0.3809], ["C", "3a", 0, 0, 0], ["Cl", "6c", 0, 0, 0.2223]], "relaxed_in": "r²SCAN+rVV10", "starting_structure": "a calculated one from the Materials Project"}, "ground_state": {"method": "r²SCAN+rVV10", "program": "dft", "energy_above_hull_meV_per_atom": 0, "magnetic_order": "none"}, "notes_on_the_results": {"notes": ["ε∞ is 6.49 and ε₀ is 21.0, and 1/ε∞ − 1/ε₀, as a mean over directions, is 0.102. The longitudinal polar modes that screen most lie between 22 and 71 meV. One mean stands for them only roughly.", "Electrons, at the zone-boundary point k = (0.5, 0, 0.5): the conductivity mass is 0.50, and α uses ⟨√m⟩² = 0.84. Summed over the polar modes, α is 1.59, and with a mean phonon of 48 meV the length √(ħ/2mω) is 9.7 Å. The polaron is bound by 77.7 meV, and its mass is 0.81. With the band's anisotropy, the coupling adds to the polaron's mass, to first order, as α = 2.51 would in a round band. By direction and band, the masses run from about 0.21 to 27 or more, so one mass stands for them only roughly.", "Holes, at Γ: the conductivity mass is 2.4, and α uses ⟨√m⟩² = 2.2, over 2 bands. Summed over the polar modes, α is 2.58, and with a mean phonon of 48 meV the length √(ħ/2mω) is 6.0 Å. The polaron is bound by 129 meV, and its mass is 4.8. With the band's anisotropy, the coupling adds to the polaron's mass, to first order, as α = 3.28 would in a round band. The bands' mixing, which is left out, would make the polaron heavier. By direction and band, the masses run from about 0.39 to 25 or more, so one mass stands for them only roughly. Another valley at the zone-boundary point k = (0.5, 0, 0.5), 0.15 eV further from the gap, is left out.", "Each band within 0.12 eV of an edge is calculated out to 0.4 Å⁻¹ from it, and interpolated smoothly between the calculated directions. The conductivity mass is from the carriers' mean squared speed in those bands, by Boltzmann's weights. Their kT is set to two fifths of the phonons' energy, so that a parabolic band's current would be carried at that energy.", "For the coupling and the range of masses, a band is taken as a parabola in each direction, which understates α and the polaron's mass where it flattens further out. Where it doesn't reach the phonons' energy, the parabola is fitted where it comes nearest to that, and is rough. In the coupling, a split-off band counts by its Boltzmann factor at 300 K, or is left out if it's over 0.04 eV away and flat in some direction. A polaron's mass is the conductivity mass times the factor that Feynman's whole solution gives for the ellipsoid that best fits its band.", "With so narrow a calculated gap, ε∞ and a light band's mass can be far off, and the polarons' values with them."]}, "run_times": {"this_property": ["r²SCAN+rVV10 finite-difference Γ-point phonons with their ground state (5 atoms, 338 k-points): 16 s on 16 vCPUs (AMD EPYC).", "r²SCAN DFPT permittivity and Born charges with their ground state (5 atoms, 338 k-points, further k-points of its own for the field's response): 34 s on 16 vCPUs (AMD EPYC).", "r²SCAN+rVV10 single point with band energies, 5 runs (5 atoms, 100 k-points): from 4 s (bands at 1 k-point) to 7 s (bands at 98 k-points) on 4 vCPUs (AMD EPYC), summing to 26 s.", "r²SCAN+rVV10 single point with band energies (5 atoms, 100 k-points, bands at 169 k-points): 16 s on 4 vCPUs (Intel Xeon).", "Together these used 16 vCPU-minutes."]}}